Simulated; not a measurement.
{"formula": "La2O3", "space_group": "P-3m1", "property": "lattice thermal conductivity", "of": {"temperature_K": 300}, "method": {"name": "the phonons' Boltzmann equation with three-phonon, four-phonon and isotope scattering, and wave-like tunnelling between branches, on forces from r²SCAN", "program": "The DFT code, phono3py 4.13 and FourPhonon 1.3, with our own scripts for the force constants", "known_error": "In our test of r²SCAN near 300 K on 44 crystals that are bonded in three dimensions, it lay typically 13% above single crystals' measured values and 50% above polycrystals', and one in ten was off by a factor of 2."}, "notes": ["The conductivity is a mean over directions, for the perfect lattice as it is at 0 K, whether or not that survives to this temperature.", "The force constants were fitted to the forces in 114 randomly displaced supercells, with Born charges found by perturbation theory with r²SCAN.", "The strongest bonds set the cubic forces' share, which says little of a loosely held atom.", "The carriers' medians are weighted by the heat that each mode carries, and that of the free path needn't be the product of the other two. These medians follow whichever modes still carry the heat, so more scattering can raise them.", "Branches are counted from the lowest at each wavevector.", "The phonons' mesh has 2,475 wavevectors, and a listed mode's share of the heat is that of all its equivalent wavevectors together. The modes nearest Γ also stand for the longer waves that the mesh misses, so their shares, and those of the lowest frequencies, depend on the mesh.", "Tunnelling between branches is in the conductivity, and is left out of the shares of the heat and of the medians.", "The grains' walls are taken to scatter every phonon. The values by axis within one grain have the bulk crystal's tunnelling.", "Wavevectors q are in the reciprocal axes of the conventional cell.", "The remaining notes are on the crystal's structure and ground state.", "The gap in r²SCAN is typically 20 to 30% too narrow, by our tests."], "caution": "The crystal's structure or ground state is in some doubt; see the notes after the results.", "structure": {"cell": {"a": 3.935, "c": 6.126}, "sites": [["La", "2d", "1/3", "2/3", 0.2461], ["O", "1a", 0, 0, 0], ["O", "2d", "1/3", "2/3", 0.6461]], "relaxed_in": "r²SCAN", "starting_structure": "a calculated one from the Alexandria database"}, "values": {"conductivity_W_per_m_K": 3.9, "conductivity_by_axis_W_per_m_K": {"a": 3.9, "b": 3.9, "c": 3.9}, "isotopically_pure_conductivity_W_per_m_K": 3.9, "conductivity_in_100_nm_grains_W_per_m_K": 3.1, "conductivity_by_axis_within_one_100_nm_grain_W_per_m_K": {"a": 3.2, "b": 3.2, "c": 3.0}, "frequency_below_which_heat_is_carried_in_100_nm_grains_cm-1": {"50%": 87, "90%": 304}, "percent_of_heat_by_the_lowest_three_branches_in_100_nm_grains": 59, "lattice_thermal_diffusivity_mm2_per_s": 1.8, "isochoric_heat_capacity_MJ_per_m3_K": 2.18, "heat_carriers": {"median_free_path_nm": 9.7, "median_speed_km_per_s": 2.9, "median_lifetime_ps": 3.6, "percent_of_heat_capacity_that_carries_half_the_heat": 2.2}, "frequency_below_which_heat_is_carried_cm-1": {"50%": 68, "90%": 255}, "percent_of_heat_by_frequency_cm-1": {"0 to 50": 37, "50 to 100": 28, "100 to 150": 13, "150 to 200": 5, "200 to 250": 6, "250 to 300": 2, "300 to 350": 4, "over 350": 4}, "percent_of_heat_by_branch": {"1": 20, "2": 30, "3": 18, "4": 5, "5": 8, "6": 3, "7 to 15": 17}, "modes_that_carry_the_most_heat": [{"branch": 1, "at": "q = (0, 1/15, 1/11)", "equivalent_wavevectors": 6, "frequency_cm-1": 23, "speed_km_per_s": 3.3, "lifetime_ps": 69, "percent_of_heat": 4.0}, {"branch": 2, "at": "q = (0, 1/15, 1/11)", "equivalent_wavevectors": 6, "frequency_cm-1": 28, "speed_km_per_s": 3.4, "lifetime_ps": 65, "percent_of_heat": 3.9}, {"branch": 3, "at": "q = (1/15, 0, 0)", "equivalent_wavevectors": 6, "frequency_cm-1": 37, "speed_km_per_s": 5.8, "lifetime_ps": 15, "percent_of_heat": 3.2}, {"branch": 1, "at": "q = (1/15, 0, 0)", "equivalent_wavevectors": 6, "frequency_cm-1": 16, "speed_km_per_s": 3.0, "lifetime_ps": 40, "percent_of_heat": 2.5}, {"branch": 3, "at": "q = (1/15, 0, 1/11)", "equivalent_wavevectors": 6, "frequency_cm-1": 49, "speed_km_per_s": 5.9, "lifetime_ps": 12, "percent_of_heat": 2.2}, {"branch": 2, "at": "q = (1/15, 1/15, 1/11)", "equivalent_wavevectors": 12, "frequency_cm-1": 37, "speed_km_per_s": 3.6, "lifetime_ps": 17, "percent_of_heat": 1.9}, {"branch": 2, "at": "q = (1/15, 0, 0)", "equivalent_wavevectors": 6, "frequency_cm-1": 19, "speed_km_per_s": 3.2, "lifetime_ps": 27, "percent_of_heat": 1.9}, {"branch": 3, "at": "q = (0, 0, 1/11)", "equivalent_wavevectors": 2, "frequency_cm-1": 22, "speed_km_per_s": 4.5, "lifetime_ps": 48, "percent_of_heat": 1.7}], "heat_capacity_weighted_anharmonic_linewidth_percent_of_frequency": 3.9, "cubic_forces_at_classical_thermal_displacements_percent_of_harmonic": 15, "four_phonon_percent_of_heat_carrying_phonons_scattering": 13, "tunnelling_percent_of_conductivity": 7}, "ground_state": {"method": "r²SCAN", "program": "dft", "energy_above_hull_meV_per_atom": 0, "magnetic_order": "none"}, "notes_on_the_results": {"notes": ["The conductivity would be 16% higher without four-phonon scattering, and 1% lower in the relaxation-time approximation.", "Our own correction for the longest sound waves, which phono3py's mesh samples poorly, gives 9% of the conductivity.", "Tunnelling isn't calculated again for the mean values without four-phonon scattering, with one isotope of each element and in grains, but is held at 0.28 W/(m K).", "By the fitted force constants, the lowest optical mode at Γ is 102 cm⁻¹, moving the atoms mostly perpendicular to c, with 98% of its kinetic energy on La; and the lowest mode of the waves that double the cell, at A, is 61 cm⁻¹, moving the atoms mostly perpendicular to c, with 93% of its kinetic energy on La.", "A separate calculation of its harmonic spectrum, by frozen waves, found no imaginary mode at its own wavevectors.", "The remaining notes are on the crystal's structure and ground state.", "The crystal's relaxation moved far from the starting structure.", "The crystal's relaxation began in space group C2/m with 15 atoms in the primitive cell, and ended within 0.03 Å of the higher symmetry of space group P-3m1."]}, "run_times": {"this_property": ["Drawing of randomly displaced supercells: 1 s on 4 vCPUs (Intel Xeon).", "r²SCAN single point, 118 runs: from 8 s (20 atoms, 2×2×2 k-mesh) to 36 s (30 atoms, 18 k-points) on 4 vCPUs (AMD EPYC), summing to 32 min.", "r²SCAN DFPT permittivity and Born charges with their ground state (5 atoms, 144 k-points, further k-points of its own for the field's response): 11 s on 4 vCPUs (AMD EPYC).", "phono3py and FourPhonon, phonon Boltzmann transport with three-phonon scattering and randomly sampled four-phonon processes, after a fit of force constants to given forces (5 atoms, 2,475 three-phonon q-points): 2.5 min on 16 vCPUs (AMD EPYC).", "Together these used 2.8 vCPU-hours."]}}